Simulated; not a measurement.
{"formula": "C17H12FNO3", "space_group": "P2_1", "property": "effective masses", "method": {"name": "r²SCAN+rVV10 without spin–orbit coupling or phonons, as the bare bands' conductivity masses, averaged over each edge's carriers at 300 K", "program": "The DFT code and BoltzTraP2 26.3.1"}, "notes": ["A carrier's mass is the harmonic mean over directions.", "The distance to the next band is the least at one k-point, among the states within 0.1 eV of the edge.", "A density-of-states mass gives the effective density of states at 300 K, and can lie under the conductivity mass where a band isn't parabolic.", "Values are capped at 50 mₑ. A heavier mass is only rough, and the interpolation's noise can make it far too light.", "Coordinates of k are in the reciprocal axes of the conventional cell.", "The remaining notes are on the crystal's structure and ground state.", "In a crystal of molecules, the gap in r²SCAN+rVV10 was typically 35 to 45% narrower than by G₀W₀ in our tests."], "values": {"electron_mass_mₑ": 8.5, "electron_masses_by_direction_mₑ": {"at 5° from c": 4.4, "at 5° from the normal to the bc plane": 11, "along b": 30}, "electron_density_of_states_mass_mₑ": 5.9, "effective_density_of_conduction_states_at_300_K_per_cm3": 3.6e+20, "conduction_bottom_at": "zone-boundary point k = (0.5, 0, 0)", "distance_to_the_next_conduction_band_eV": 0.0, "hole_mass_mₑ": 7.1, "hole_masses_by_direction_mₑ": {"along a": 2.4, "along b": "over 50", "along c": "over 50"}, "hole_density_of_states_mass_mₑ": 8.7, "effective_density_of_valence_states_at_300_K_per_cm3": 6.5e+20, "valence_top_at": "Γ", "distance_to_the_next_valence_band_eV": 0.0}, "structure": {"cell": {"a": 3.678, "b": 19.624, "c": 8.827, "beta": 91.51}, "sites": [["C", "2a", 0.0282, 0, 0.3055], ["C", "2a", 0.0155, 0.5091, 0.8492], ["C", "2a", 0.0924, 0.957, 0.056], ["C", "2a", 0.1757, 0.9415, 0.3688], ["C", "2a", 0.242, 0.8968, 0.1149], ["C", "2a", 0.2065, 0.2739, 0.4621], ["C", "2a", 0.2195, 0.2046, 0.4209], ["C", "2a", 0.282, 0.8899, 0.2721], ["C", "2a", 0.3362, 0.7732, 0.0652], ["C", "2a", 0.3537, 0.8415, 0.0131], ["C", "2a", 0.3112, 0.3239, 0.3637], ["C", "2a", 0.3363, 0.1863, 0.2803], ["C", "2a", 0.4369, 0.7225, 0.9696], ["C", "2a", 0.4081, 0.0334, 0.7127], ["C", "2a", 0.4351, 0.3071, 0.2182], ["C", "2a", 0.4434, 0.2367, 0.1771], ["C", "2a", 0.4472, 0.1318, 0.8604], ["H", "2a", 0.0523, 0.9616, 0.9347], ["H", "2a", 0.1392, 0.5553, 0.8935], ["H", "2a", 0.1098, 0.2874, 0.5732], ["H", "2a", 0.1358, 0.1663, 0.5008], ["H", "2a", 0.2059, 0.9364, 0.4907], ["H", "2a", 0.1143, 0.039, 0.7062], ["H", "2a", 0.2319, 0.7609, 0.1751], ["H", "2a", 0.2985, 0.3774, 0.3943], ["H", "2a", 0.405, 0.8445, 0.3205], ["H", "2a", 0.3481, 0.1332, 0.2474], ["H", "2a", 0.4739, 0.5549, 0.3887], ["H", "2a", 0.4829, 0.9801, 0.729], ["O", "2a", 0.2496, 0.1635, 0.7757], ["O", "2a", 0.4024, 0.6543, 0.0072], ["O", "2a", 0.4476, 0.5676, 0.1542], ["N", "2a", 0.4623, 0.8579, 0.876], ["F", "2a", 0.0816, 0.5503, 0.601]], "relaxed_in": "r²SCAN+rVV10", "starting_structure": "a measured one from the Crystallography Open Database"}, "ground_state": {"method": "r²SCAN+rVV10", "program": "dft", "energy_above_hull_meV_per_atom": 254, "magnetic_order": "none"}, "notes_on_the_results": {"notes": ["Holes, whose edge lies at Γ: 2.41 mₑ along a, 190 along b and 980 along c, with a harmonic mean of 7.11. Their density-of-states mass, with all bands and valleys, is 8.72 mₑ. At the edge's own wavevector, the next band lies 0.01 eV lower. Among the states within 0.1 eV of the edge, that vertical distance falls to zero.", "The remaining notes are on the crystal's structure and ground state.", "Its volume ends 7% smaller than in the measured structure from which it began. The calculation leaves out thermal and zero-point expansion."], "on_the_method": {"known_error": "We have no test on crystals of molecules or on bands as narrow as its electrons' and holes', whose masses depend strongly on the functional, and whose real carriers often hop as small polarons."}}, "run_times": {"this_property": ["r²SCAN+rVV10 single point with band energies, 4 runs (68 atoms, 16 k-points): from 35 s (bands at 40 k-points) to 4.5 min (bands at 320 k-points) on 16 vCPUs (Intel Xeon), summing to 10 min.", "BoltzTraP2, band interpolation and Boltzmann transport (68 atoms, 6 bands, 179 irreducible k-points): 3 s on 4 vCPUs (AMD EPYC).", "Together these used 2.8 vCPU-hours."]}}